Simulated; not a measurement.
{"formula": "La2MnO2Se2", "space_group": "Cmc2_1", "property": "infrared spectrum", "method": {"name": "r²SCAN, from the harmonic vibrations at Γ and the Born charges, with those charges from Berry phases, and with the electronic permittivity in HSE06", "program": "dft", "known_error": "In our tests of r²SCAN on 200 measured infrared and Raman lines of 41 crystals, half of the frequencies were within 1.6% and nine in ten within 7%, soft ones worst, but no intensity was compared with a measurement; none of those tests was on a magnet."}, "notes": ["By symmetry, the optical modes are 14A2, seen in Raman spectra alone; and 27A1 + 13B1 + 27B2, seen in both Raman and infrared spectra.", "Only a few kinds of bond are examined in naming a mode's motion, so it may also stretch others.", "The magnetic order has less symmetry than the atoms, and the modes are averaged over its domains, so any splitting that it causes is left out.", "The lines are at their harmonic, transverse frequencies. Stability away from Γ wasn't calculated. Intensities are areas, averaged over directions and for a mole of the formula as it's written. A relative one has the largest as 100, and is null where symmetry forbids the line. Brackets give the direction of the field that is absorbed. Only the main shares of the kinetic energy are given.", "The remaining notes are on the crystal's structure and ground state.", "r²SCAN can choose the wrong magnetic order, or give one to a crystal that really has none."], "caution": "Some of these results are doubtful; see the notes after them.", "values": {"infrared_active_lines": 67, "strongest_line_cm-1": 303, "its_intensity_km_per_mol": 1215, "total_intensity_km_per_mol": 4904, "highest_polar_longitudinal_frequency_cm-1": 552, "lines": [{"frequency_cm-1": 38, "symmetry": "A1 (∥ c)", "relative_intensity": 0, "raman_active": true, "kinetic_energy": "La 69%, Se 23%"}, {"frequency_cm-1": 39, "symmetry": "A2", "relative_intensity": null, "raman_active": true, "kinetic_energy": "La 67%, Se 24%"}, {"frequency_cm-1": 46, "symmetry": "A2", "relative_intensity": null, "raman_active": true, "kinetic_energy": "Se 41%, La 37%, Mn 19%"}, {"frequency_cm-1": 56, "symmetry": "A1 (∥ c)", "relative_intensity": 0, "raman_active": true, "kinetic_energy": "Se 40%, La 31%, Mn 25%"}, {"frequency_cm-1": 57, "symmetry": "B2 (∥ b)", "relative_intensity": 1, "raman_active": true, "kinetic_energy": "La 55%, Mn 23%, Se 19%"}, {"frequency_cm-1": 60, "symmetry": "B1 (∥ a)", "relative_intensity": 5, "raman_active": true, "kinetic_energy": "Mn 45%, Se 36%, La 19%"}, {"frequency_cm-1": 63, "symmetry": "A2", "relative_intensity": null, "raman_active": true, "kinetic_energy": "Mn 61%, Se 22%, La 16%"}, {"frequency_cm-1": 67, "symmetry": "B2 (∥ b)", "relative_intensity": 0, "raman_active": true, "kinetic_energy": "Mn 38%, Se 34%, La 26%"}, {"frequency_cm-1": 70, "symmetry": "A1 (∥ c)", "relative_intensity": 0, "raman_active": true, "kinetic_energy": "Mn 38%, Se 33%, La 28%"}, {"frequency_cm-1": 72, "symmetry": "B1 (∥ a)", "relative_intensity": 2, "raman_active": true, "kinetic_energy": "La 63%, Se 26%"}, {"frequency_cm-1": 75, "symmetry": "B2 (∥ b)", "relative_intensity": 3, "raman_active": true, "kinetic_energy": "Se 46%, La 43%"}, {"frequency_cm-1": 78, "symmetry": "B1 (∥ a)", "relative_intensity": 0, "raman_active": true, "kinetic_energy": "Se 58%, Mn 28%"}, {"frequency_cm-1": 80, "symmetry": "A2", "relative_intensity": null, "raman_active": true, "kinetic_energy": "Se 89%"}, {"frequency_cm-1": 81, "symmetry": "A1 (∥ c)", "relative_intensity": 1, "raman_active": true, "kinetic_energy": "La 46%, Se 28%, Mn 24%"}, {"frequency_cm-1": 82, "symmetry": "B2 (∥ b)", "relative_intensity": 0, "raman_active": true, "kinetic_energy": "La 59%, Se 31%"}, {"frequency_cm-1": 84, "symmetry": "A1 (∥ c)", "relative_intensity": 0, "raman_active": true, "kinetic_energy": "La 55%, Se 24%, Mn 20%"}, {"frequency_cm-1": 86, "symmetry": "B2 (∥ b)", "relative_intensity": 0, "raman_active": true, "kinetic_energy": "La 62%, Se 27%"}, {"frequency_cm-1": 87, "symmetry": "B1 (∥ a)", "relative_intensity": 1, "raman_active": true, "kinetic_energy": "Se 46%, Mn 28%, La 25%"}, {"frequency_cm-1": 92, "symmetry": "B2 (∥ b)", "relative_intensity": 0, "raman_active": true, "kinetic_energy": "La 35%, Mn 34%, Se 28%"}, {"frequency_cm-1": 93, "symmetry": "A2", "relative_intensity": null, "raman_active": true, "kinetic_energy": "Mn 41%, Se 39%, La 20%"}, {"frequency_cm-1": 93, "symmetry": "A1 (∥ c)", "relative_intensity": 5, "raman_active": true, "kinetic_energy": "Se 54%, La 39%"}, {"frequency_cm-1": 95, "symmetry": "B1 (∥ a)", "relative_intensity": 0, "raman_active": true, "kinetic_energy": "Se 74%, La 22%"}, {"frequency_cm-1": 97, "symmetry": "A1 (∥ c)", "relative_intensity": 5, "raman_active": true, "kinetic_energy": "Se 48%, La 32%, Mn 19%"}, {"frequency_cm-1": 98, "symmetry": "A2", "relative_intensity": null, "raman_active": true, "kinetic_energy": "Se 50%, La 35%"}, {"frequency_cm-1": 101, "symmetry": "A2", "relative_intensity": null, "raman_active": true, "kinetic_energy": "La 91%"}, {"frequency_cm-1": 104, "symmetry": "B1 (∥ a)", "relative_intensity": 0, "raman_active": true, "kinetic_energy": "La 78%, Mn 16%"}, {"frequency_cm-1": 104, "symmetry": "B2 (∥ b)", "relative_intensity": 0, "raman_active": true, "kinetic_energy": "Se 89%"}, {"frequency_cm-1": 104, "symmetry": "A2", "relative_intensity": null, "raman_active": true, "kinetic_energy": "Se 75%, La 23%"}, {"frequency_cm-1": 106, "symmetry": "B1 (∥ a)", "relative_intensity": 13, "raman_active": true, "kinetic_energy": "Se 74%, La 23%"}, {"frequency_cm-1": 110, "symmetry": "B2 (∥ b)", "relative_intensity": 3, "raman_active": true, "kinetic_energy": "Se 54%, Mn 23%, La 21%"}, {"frequency_cm-1": 112, "symmetry": "A1 (∥ c)", "relative_intensity": 0, "raman_active": true, "kinetic_energy": "Se 82%"}, {"frequency_cm-1": 116, "symmetry": "B1 (∥ a)", "relative_intensity": 0, "raman_active": true, "kinetic_energy": "La 92%"}, {"frequency_cm-1": 117, "symmetry": "A2", "relative_intensity": null, "raman_active": true, "kinetic_energy": "La 89%"}, {"frequency_cm-1": 128, "symmetry": "A1 (∥ c)", "relative_intensity": 0, "raman_active": true, "kinetic_energy": "La 54%, Mn 23%, Se 22%"}, {"frequency_cm-1": 128, "symmetry": "B2 (∥ b)", "relative_intensity": 18, "raman_active": true, "kinetic_energy": "Se 60%, La 33%"}, {"frequency_cm-1": 129, "symmetry": "A1 (∥ c)", "relative_intensity": 1, "raman_active": true, "kinetic_energy": "Se 77%, La 21%"}, {"frequency_cm-1": 133, "symmetry": "B2 (∥ b)", "relative_intensity": 0, "raman_active": true, "kinetic_energy": "La 73%"}, {"frequency_cm-1": 136, "symmetry": "B2 (∥ b)", "relative_intensity": 1, "raman_active": true, "kinetic_energy": "Se 43%, La 43%"}, {"frequency_cm-1": 136, "symmetry": "A1 (∥ c)", "relative_intensity": 0, "raman_active": true, "kinetic_energy": "Se 76%, La 19%"}, {"frequency_cm-1": 145, "symmetry": "B2 (∥ b)", "relative_intensity": 0, "raman_active": true, "kinetic_energy": "Se 69%, La 20%"}, {"frequency_cm-1": 149, "symmetry": "A1 (∥ c)", "relative_intensity": 0, "raman_active": true, "kinetic_energy": "Se 79%"}, {"frequency_cm-1": 149, "symmetry": "B2 (∥ b)", "relative_intensity": 0, "raman_active": true, "kinetic_energy": "Se 82%, La 15%"}, {"frequency_cm-1": 156, "symmetry": "A1 (∥ c)", "relative_intensity": 3, "raman_active": true, "kinetic_energy": "La 64%, Se 20%, Mn 16%"}, {"frequency_cm-1": 164, "symmetry": "A1 (∥ c)", "relative_intensity": 3, "raman_active": true, "kinetic_energy": "Se 74%, La 19%"}, {"frequency_cm-1": 170, "symmetry": "B2 (∥ b)", "relative_intensity": 0, "raman_active": true, "kinetic_energy": "Se 77%, La 19%"}, {"frequency_cm-1": 173, "symmetry": "A1 (∥ c)", "relative_intensity": 2, "raman_active": true, "kinetic_energy": "La 58%, Se 25%"}, {"frequency_cm-1": 179, "symmetry": "B2 (∥ b)", "relative_intensity": 0, "raman_active": true, "kinetic_energy": "Se 34%, Mn 32%, La 31%"}, {"frequency_cm-1": 186, "symmetry": "B2 (∥ b)", "relative_intensity": 0, "raman_active": true, "kinetic_energy": "La 77%, Se 16%"}, {"frequency_cm-1": 187, "symmetry": "A1 (∥ c)", "relative_intensity": 0, "raman_active": true, "kinetic_energy": "La 62%, Se 24%"}, {"frequency_cm-1": 193, "symmetry": "A1 (∥ c)", "relative_intensity": 0, "raman_active": true, "kinetic_energy": "La 75%"}, {"frequency_cm-1": 194, "symmetry": "A2", "relative_intensity": null, "raman_active": true, "kinetic_energy": "Mn 57%, Se 43%"}, {"frequency_cm-1": 194, "symmetry": "B1 (∥ a)", "relative_intensity": 8, "raman_active": true, "kinetic_energy": "Mn 57%, Se 43%"}, {"frequency_cm-1": 198, "symmetry": "B2 (∥ b)", "relative_intensity": 2, "raman_active": true, "kinetic_energy": "La 68%, Se 16%"}, {"frequency_cm-1": 221, "symmetry": "A1 (∥ c)", "relative_intensity": 0, "raman_active": true, "kinetic_energy": "Mn 73%, Se 22%"}, {"frequency_cm-1": 221, "symmetry": "B2 (∥ b)", "relative_intensity": 11, "raman_active": true, "kinetic_energy": "Mn 71%, Se 21%"}, {"frequency_cm-1": 226, "symmetry": "A1 (∥ c)", "relative_intensity": 5, "raman_active": true, "kinetic_energy": "Mn 54%, La 26%, O 19%", "motion": "shifts MnO₂ groups"}, {"frequency_cm-1": 237, "symmetry": "B2 (∥ b)", "relative_intensity": 0, "raman_active": true, "kinetic_energy": "Mn 54%, La 30%", "motion": "shifts MnO₂ groups"}, {"frequency_cm-1": 301, "symmetry": "A2", "relative_intensity": null, "raman_active": true, "kinetic_energy": "O 93%", "motion": "stretches La–O"}, {"frequency_cm-1": 303, "symmetry": "B1 (∥ a)", "relative_intensity": 100, "raman_active": true, "kinetic_energy": "O 93%", "motion": "stretches La–O"}, {"frequency_cm-1": 305, "symmetry": "A1 (∥ c)", "relative_intensity": 3, "raman_active": true, "kinetic_energy": "O 96%", "motion": "stretches La–O"}, {"frequency_cm-1": 306, "symmetry": "B2 (∥ b)", "relative_intensity": 0, "raman_active": true, "kinetic_energy": "O 97%", "motion": "stretches La–O"}, {"frequency_cm-1": 319, "symmetry": "A1 (∥ c)", "relative_intensity": 9, "raman_active": true, "kinetic_energy": "O 96%", "motion": "stretches La–O"}, {"frequency_cm-1": 326, "symmetry": "B1 (∥ a)", "relative_intensity": 6, "raman_active": true, "kinetic_energy": "O 96%", "motion": "turns MnO₂ groups"}, {"frequency_cm-1": 330, "symmetry": "A2", "relative_intensity": null, "raman_active": true, "kinetic_energy": "O 96%", "motion": "turns MnO₂ groups"}, {"frequency_cm-1": 333, "symmetry": "B2 (∥ b)", "relative_intensity": 13, "raman_active": true, "kinetic_energy": "O 93%", "motion": "stretches La–O"}, {"frequency_cm-1": 357, "symmetry": "B2 (∥ b)", "relative_intensity": 2, "raman_active": true, "kinetic_energy": "O 94%", "motion": "turns MnO₂ groups"}, {"frequency_cm-1": 365, "symmetry": "A2", "relative_intensity": null, "raman_active": true, "kinetic_energy": "O 99%", "motion": "turns MnO₂ groups"}, {"frequency_cm-1": 368, "symmetry": "B1 (∥ a)", "relative_intensity": 1, "raman_active": true, "kinetic_energy": "O 99%", "motion": "stretches La–O"}, {"frequency_cm-1": 368, "symmetry": "A1 (∥ c)", "relative_intensity": 13, "raman_active": true, "kinetic_energy": "O 93%", "motion": "stretches La–O"}, {"frequency_cm-1": 373, "symmetry": "A1 (∥ c)", "relative_intensity": 16, "raman_active": true, "kinetic_energy": "O 93%", "motion": "stretches La–O"}, {"frequency_cm-1": 389, "symmetry": "B2 (∥ b)", "relative_intensity": 62, "raman_active": true, "kinetic_energy": "O 92%", "motion": "stretches La–O"}, {"frequency_cm-1": 408, "symmetry": "B1 (∥ a)", "relative_intensity": 1, "raman_active": true, "kinetic_energy": "O 100%", "motion": "stretches La–O"}, {"frequency_cm-1": 408, "symmetry": "A2", "relative_intensity": null, "raman_active": true, "kinetic_energy": "O 100%", "motion": "stretches La–O"}, {"frequency_cm-1": 420, "symmetry": "A1 (∥ c)", "relative_intensity": 24, "raman_active": true, "kinetic_energy": "O 93%", "motion": "stretches La–O"}, {"frequency_cm-1": 445, "symmetry": "B2 (∥ b)", "relative_intensity": 3, "raman_active": true, "kinetic_energy": "O 95%", "motion": "stretches La–O"}, {"frequency_cm-1": 451, "symmetry": "A1 (∥ c)", "relative_intensity": 2, "raman_active": true, "kinetic_energy": "O 96%", "motion": "stretches La–O"}, {"frequency_cm-1": 461, "symmetry": "B2 (∥ b)", "relative_intensity": 8, "raman_active": true, "kinetic_energy": "O 94%", "motion": "stretches La–O"}, {"frequency_cm-1": 504, "symmetry": "A1 (∥ c)", "relative_intensity": 0, "raman_active": true, "kinetic_energy": "O 98%", "motion": "stretches Mn–O symmetrically"}, {"frequency_cm-1": 509, "symmetry": "B2 (∥ b)", "relative_intensity": 12, "raman_active": true, "kinetic_energy": "O 97%", "motion": "stretches Mn–O symmetrically"}, {"frequency_cm-1": 525, "symmetry": "A1 (∥ c)", "relative_intensity": 23, "raman_active": true, "kinetic_energy": "O 78%, Mn 22%", "motion": "stretches Mn–O antisymmetrically"}, {"frequency_cm-1": 544, "symmetry": "B2 (∥ b)", "relative_intensity": 0, "raman_active": true, "kinetic_energy": "O 78%, Mn 21%", "motion": "stretches Mn–O antisymmetrically"}]}, "structure": {"cell": {"a": 4.017, "b": 16.494, "c": 17.57}, "sites": [["La", "4a", 0, 0.0742, 0], ["La", "4a", 0, 0.0768, 0.3275], ["La", "4a", 0, 0.2258, 0.8224], ["La", "4a", 0, 0.2334, 0.5036], ["Mn", "4a", 0, 0.3645, 0.6644], ["Mn", "4a", 0, 0.4132, 0.136], ["O", "4a", 0, 0.2083, 0.9587], ["O", "4a", 0, 0.2115, 0.3682], ["O", "4a", 0, 0.3684, 0.776], ["O", "4a", 0, 0.3709, 0.553], ["Se", "4a", 0, 0.003, 0.1656], ["Se", "4a", 0, 0.2634, 0.1645], ["Se", "4a", 0, 0.4177, 0.9885], ["Se", "4a", 0, 0.4242, 0.3515]], "relaxed_in": "r²SCAN", "starting_structure": "a calculated one from the Materials Project"}, "ground_state": {"method": "r²SCAN", "program": "dft", "energy_above_hull_meV_per_atom": 18, "magnetic_order": "antiferromagnetic"}, "notes_on_the_results": {"notes": ["Those differ slightly, which adds to the error of any difference between the runs, and can by itself fail a check.", "The field's k-mesh was a little too coarse. So HSE06's response is corrected by half of the change that PBEsol+U shows from that mesh to a converged one, since HSE06's electronic permittivity changed by about that share in our tests. Uncorrected, the mean electronic permittivity is 5.79. In our tests HSE06's electronic permittivity was 5% below the measured one in MnO, and 7 to 25% below PBEsol+U's in four oxides.", "The Born charges, as means over directions and each element's atoms, are 4.32 for La, 2.33 for Mn, −3.02 for O and −2.47 for Se. A line's dipole needn't follow from the mean Born charges, since their principal values run from 1.77 to 2.93 for Mn and from −2.97 to −1.97 for Se.", "The remaining notes are on the crystal's structure and ground state.", "The crystal's relaxation began in space group Cc with 28 atoms in the primitive cell, and ended within 0.03 Å of the higher symmetry of space group Cmc2_1.", "The crystal lies 18 meV per atom above another structure of this formula, one built by analogy with a form of Ce₂MnO₂Se₂, in space group P-4m2.", "Without a U, the gap in r²SCAN of a compound with moments on an open d shell can be several times too narrow."]}, "run_times": {"this_property": ["r²SCAN finite-difference Γ-point phonons with their ground state (28 atoms, 40 k-points, spin-polarised): 2.5 h on 16 vCPUs (Intel Xeon).", "r²SCAN single point with Berry-phase polarisation, 85 runs (28 atoms, 98 k-points, spin-polarised): 68 s to 6.1 min each on 16 vCPUs, summing to 5.4 h.", "HSE06 single point (28 atoms, 12 k-points, spin-polarised): 3.3 min on 16 vCPUs (Intel Xeon).", "HSE06 DFPT permittivity and Born charges with their ground state (28 atoms, 12 k-points, spin-polarised): 76 min on 32 vCPUs (Intel Xeon).", "PBEsol+U single point, 2 runs (28 atoms, spin-polarised): 19 s (20 k-points) and 1.9 min (80 k-points) on 16 vCPUs.", "PBEsol+U single point with band energies, 2 runs (28 atoms, 80 k-points, spin-polarised): 2.1 min (bands at 14 k-points) and 2.7 min (bands at 52 k-points) on 16 vCPUs (Intel Xeon).", "PBEsol+U DFPT permittivity and Born charges with their ground state (28 atoms, 12 k-points, spin-polarised): 5.7 min on 16 vCPUs (AMD EPYC).", "PBEsol+U DFPT permittivity and Born charges with their ground state (28 atoms, 40 k-points, further k-points of its own for the field's response, spin-polarised): 32 min on 16 vCPUs (Intel Xeon).", "Together these used 179 vCPU-hours."]}}